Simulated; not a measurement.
{"formula": "BaLaNiTe3", "space_group": "Cmcm", "property": "electric field gradients and quadrupole couplings", "method": {"name": "r²SCAN+rVV10", "program": "our DFT code", "known_error": "In our tests on 74 crystals, none a known magnet or with a U, 83 quadrupole couplings lay typically 10% from the measured ones, but small ones can be far off, and in four salts with nearly degenerate d orbitals Fe's Mössbauer splittings were mostly 1.6 to 3 times too large."}, "notes": ["The gradients are for atoms at rest. Vzz is the tensor's principal value of largest size. A coupling is the size of eQVzz/h, for the isotope's tabulated quadrupole moment Q (Stone, IAEA, INDC(NDS)-0833, 2021). A site's number counts its element's sites in the structure's order.", "Spin–orbit coupling is left out, which can move the gradients at and beside Te. In our tests it moved some heavy elements' by next to nothing, and Bi's in Bi₂Se₃ by over half.", "The gradient at Ni is less sure than the known error says. In our repeats of gradients over 0.3 × 10²¹ V/m² that passed our other checks, our DFT code's and VASP's sizes differed by over a quarter at 17 of 48 sites of Ni and 12 of 44 of Ir, against 4% of all others.", "The gradients are those of the magnetic state, whose order, uneven filling of the orbitals or slight distortion can give a site a gradient or an asymmetry that the structure's symmetry forbids. Where it makes a site's atoms differ, the largest is given. An NQR line leaves out the hyperfine field of that order, which would split it.", "The remaining notes are on the crystal's structure and ground state.", "The ground state's band edges weren't searched for again with spin–orbit coupling, so its gap with that may be too wide. The ground state's two gaps alone don't show whether spin–orbit coupling has inverted the bands.", "r²SCAN's large moments can open a gap in a chalcogenide or pnictide of Fe, Co or Ni that is really a metal, as FeSe is, though a real gap may also be over twice as wide.", "r²SCAN+rVV10 can choose the wrong magnetic order, or give one to a crystal that really has none."], "values": {"sites": {"Ba": {"Vzz_1e21_V_per_m2": -3.68, "asymmetry": 0.37, "isotope": "137Ba", "quadrupole_coupling_size_MHz": 21.0, "highest_NQR_line_MHz": 10.8}, "La": {"Vzz_1e21_V_per_m2": 3.01, "asymmetry": 0.35, "Vzz_axis": "at 60° to its shortest bond (to Te)", "isotope": "139La", "quadrupole_coupling_size_MHz": 15.0, "highest_NQR_line_MHz": 3.17}, "Ni": {"Vzz_1e21_V_per_m2": -18.6, "asymmetry": 0.38, "isotope": "61Ni", "quadrupole_coupling_size_MHz": 72.8, "highest_NQR_line_MHz": 37.3}, "Te1": {"Vzz_1e21_V_per_m2": -17.2, "asymmetry": 0.38}, "Te2": {"Vzz_1e21_V_per_m2": 14.9, "asymmetry": 0.29}}}, "structure": {"cell": {"a": 4.559, "b": 14.32, "c": 12.037}, "sites": [["Ba", "4c", 0, 0.2546, 0.25], ["La", "4a", 0, 0, 0], ["Ni", "4c", 0, 0.5352, 0.25], ["Te", "4c", 0, 0.9389, 0.25], ["Te", "8f", 0, 0.3564, 0.5732]], "relaxed_in": "r²SCAN+rVV10", "starting_structure": "a calculated one from the Alexandria database"}, "ground_state": {"method": "r²SCAN+rVV10", "program": "our DFT code", "energy_above_hull_meV_per_atom": 105, "magnetic_order": "antiferromagnetic"}, "run_times": {"this_property": ["Our DFT code, r²SCAN+rVV10 single point with electric field gradients (24 atoms, 160 k-points, spin-polarised): 11 min on 16 vCPUs (Intel Xeon)."]}}